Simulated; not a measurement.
{"formula": "SnGe3I8", "space_group": "R-3m", "property": "electric field gradients and quadrupole couplings", "method": {"name": "r²SCAN+rVV10", "program": "dft", "known_error": "In our tests on 74 crystals, 83 quadrupole couplings of various elements lay typically 10% from the measured ones, and within 25% four times in five, though small ones can be far off."}, "notes": ["The gradients are for atoms at rest. Vzz is the tensor's principal value of largest size. A coupling is the size of eQVzz/h, for the isotope's tabulated quadrupole moment Q (Stone, IAEA, INDC(NDS)-0833, 2021). A site's number counts its element's sites in the structure's order.", "Spin–orbit coupling is left out, which can move the gradients at and beside Sn and I. In our tests it moved some heavy elements' by next to nothing, and Bi's in Bi₂Se₃ by over half.", "The remaining notes are on the crystal's structure and ground state.", "The gap of a halide in r²SCAN+rVV10 is typically 25 to 35% too narrow, by our tests."], "structure": {"cell": {"a": 8.58, "c": 20.95}, "sites": [["Sn", "3a", 0, 0, 0], ["Ge", "9e", 0.5, 0, 0], ["I", "6c", 0, 0, 0.2507], ["I", "18h", 0.1597, 0.8403, 0.5813]], "relaxed_in": "r²SCAN+rVV10", "starting_structure": "a calculated one from the Alexandria database"}, "values": {"sites": {"Sn": {"Vzz_1e21_V_per_m2": 0.96, "asymmetry": 0.0}, "Ge": {"Vzz_1e21_V_per_m2": 0.38, "asymmetry": 0.48, "isotope": "73Ge", "quadrupole_coupling_size_MHz": 1.81, "highest_NQR_line_MHz": 0.297}, "I1": {"Vzz_1e21_V_per_m2": -1.19, "asymmetry": 0.01, "Vzz_axis": "along c", "isotope": "127I", "quadrupole_coupling_size_MHz": 19.8, "highest_NQR_line_MHz": 5.95}, "I2": {"Vzz_1e21_V_per_m2": -6.27, "asymmetry": 0.04, "Vzz_axis": "at 76° to its shortest bond (to Ge)", "isotope": "127I", "quadrupole_coupling_size_MHz": 104, "highest_NQR_line_MHz": 31.3}}}, "ground_state": {"method": "r²SCAN+rVV10", "program": "dft", "energy_above_hull_meV_per_atom": 9, "magnetic_order": "none"}, "notes_on_the_results": {"notes": ["By Löwdin's projections, I1's p orbital along the axis of Vzz holds 1.73 electrons, and the two across it 1.70 each on average; I2's p orbital along the axis of Vzz holds 1.74 electrons, and the two across it 1.71 each on average. These counts move charge from anions to cations, so they compare only between sites with like neighbours, and to about 0.03 electron. In our tests an imbalance of under 0.2 electron followed the gradient poorly.", "The remaining notes are on the crystal's structure and ground state.", "The crystal's relaxation began in space group C2/m with 12 atoms in the primitive cell, and ended within 0.03 Å of the higher symmetry of space group R-3m."]}, "run_times": {"this_property": ["r²SCAN+rVV10 single point with electric field gradients (12 atoms, 96 k-points): 11 s on 16 vCPUs (Intel Xeon).", "r²SCAN+rVV10 single point (12 atoms, 96 k-points): 24 s on 16 vCPUs (Intel Xeon).", "Together these used 9.3 vCPU-minutes."]}}